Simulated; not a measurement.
{"material": "Yb₃Si₅ on ZnO(0001)", "family": "contacts to zinc oxide and gallium oxide", "design": {"semiconductor": "ZnO", "face": "(0001)", "contact": "Yb3Si5"}, "name": "Yb₃Si₅ on ZnO(0001)", "semiconductor": "ZnO", "semiconductor_face": "(0001)", "contact": "Yb3Si5", "contact_structure": "AlB₂ type with ordered vacancies", "contact_space_group": "P-62m", "spin": "none, so any magnetic order is left out", "terminating_element": null, "segregated_element": null, "method": "Periodic cells of alternating semiconductor and contact, each with two interfaces and its own orientation of the contact, which takes the strain. The learned potential PET-MAD chose each cell's endings and arrangement. Our DFT code then relaxed all but the semiconductor's middle in r²SCAN (PAW, 480 eV). A barrier joins r²SCAN's Fermi level to the bulk's HSE06 band edges through the electrostatic potential in that middle, with spin–orbit coupling in the valence edge. It is the named face's, and the interface energy is the mean of that face's and the opposite one's. The interface energy is against the bulk semiconductor and the strained contact, whose strain energy is the learned potential's, at the chemical potentials given, which are in the middle of any range that is left free, and against the pure element for any added atoms. That with no reservoir has each cell at the potentials that favour it least, of those that the two crystals allow. A relaxation has settled once its forces are under 0.12 eV/Å and the next step promises under 0.03 eV, or once they are under 0.35 eV/Å and two steps have gained under 0.03 eV.", "check_against_measurements": {"summary": "This method failed its comparison with measurements on such contacts. Against published electron barriers of 28 contacts on ZnO and β-Ga₂O₃, it was 0.57 eV off (root mean square), and 0.28 eV too low on average. The difference between two contacts was 0.75 eV off, which is worse than the 0.25 eV of predicting none, as it makes barriers vary with the metal far more than measured ones do. Compounds and interface energies are unchecked. That comparison came before the search was made to favour stoichiometric faces, and a rerun of most of its cases was still worse than predicting none. The calculated gaps of ZnO and β-Ga₂O₃ are only 2.50 and 4.19 eV, against a measured 3.35 (as quoted in Allen's thesis, University of Canterbury, 2008) and 4.88 (as quoted by Mock et al., Physical Review B 96, 245205, 2017), so hole barriers are probably too low. So these values are this method's, and aren't known to be a real contact's.", "properties": {}}, "notes": ["on this polar face the barrier is rough, as the potential's slope in the semiconductor's middle is followed in a straight line to the face", "every interface is clean and at 0 K; the search lets the outer 3 to 4 Å of each crystal mix, which for a reactive metal can take up most or all of the contact, as that may be only 11 Å thick", "the search is short and can miss the lowest arrangement, and the barriers have no image lowering or band bending", "the k-mesh is shifted to leave out the zone's centre, so states at a band's very edge aren't sampled; a negative barrier means that the Fermi level lies in the band, and its size is rough", "VASP supplied the band edges' small steps from the k-mesh to the true extrema, and the spin–orbit shift", "in choosing the cells, any more or less O than a stoichiometric face has was priced at whichever end of the semiconductor's range of chemical potentials favours it least", "the search could add or remove outer atoms, so the element that meets the contact needn't be the one that usually ends this face"], "caution": "Some of these results are doubtful; see the notes after them.", "electron_barrier_eV": -0.54, "hole_barrier_eV": 3.04, "hse06_band_gap_eV": 2.5, "interface_energy_J_per_m2": -2.66, "interface_energy_with_no_reservoir_J_per_m2": -0.45, "values_are": "means over the cells", "cells_without_a_result": 0, "barrier_standard_error_eV": 0.27, "barrier_standard_error_is": "from the 0.27 eV by which such a contact's cells usually scatter", "chemical_potentials_against_the_elements_eV": {"Zn": -1.64, "O": -1.64, "Yb": -0.79, "Si": -0.47}, "cells": [{"contact_face": "(0001)", "contact_strains_percent": [-2.7, -2.7], "area_angstrom2": 36.3, "formula": "O35Si16Yb14Zn31", "electron_barrier_eV": -0.54, "hole_barrier_eV": 3.04, "interface_energy_J_per_m2": -2.66, "rough_electron_barrier_at_the_opposite_face_eV": -0.42, "depth_of_the_deepest_atom_whose_bonding_differs_from_the_bulks_angstrom": 5.0, "k_mesh": [6, 6, 1], "largest_force_eV_per_angstrom": 0.05, "relaxation_settled": true, "thickest_mixed_layer_angstrom": 2.3, "contact_atoms": 30, "contact_atoms_over_3.6_angstrom_from_the_semiconductors": 18, "structure_from_the_learned_potential": {"lattice_angstrom": [[6.478, 0.0, 0.0], [-3.239, 5.61, 0.0], [0.296, 0.907, 39.504]], "species": ["Si", "Si", "Si", "Si", "Si", "Yb", "Yb", "Yb", "O", "O", "O", "O", "Zn", "Zn", "Zn", "Yb", "O", "O", "O", "O", "Zn", "Zn", "Zn", "Zn", "O", "O", "O", "O", "Zn", "Zn", "Zn", "Zn", "O", "O", "O", "O", "Zn", "Zn", "Zn", "Zn", "O", "O", "O", "O", "Zn", "Zn", "Zn", "Zn", "O", "O", "O", "O", "Zn", "Zn", "Zn", "Zn", "O", "O", "O", "O", "Zn", "Zn", "Zn", "Zn", "Zn", "Zn", "Zn", "O", "O", "O", "Zn", "Si", "O", "Yb", "O", "O", "O", "Yb", "Yb", "Yb", "Si", "Si", "Si", "Si", "Si", "Yb", "Yb", "Yb", "Si", "Si", "Si", "Si", "Si", "Yb", "Yb", "Yb"], "cartesian_positions_angstrom": [[0.987, 1.685, -15.374], [5.146, 1.959, -15.265], [-1.353, 5.135, -15.254], [2.408, 3.542, -15.251], [0.988, 5.411, -15.212], [3.105, 1.665, -12.898], [-0.155, 3.592, -12.874], [3.177, 5.404, -12.857], [0.932, 1.736, -12.271], [4.501, 3.036, -11.477], [0.038, 5.441, -11.334], [3.208, 5.513, -10.497], [1.065, 1.797, -10.314], [-1.455, 4.611, -10.269], [2.175, 3.891, -10.019], [4.548, 1.215, -9.878], [-1.564, 4.645, -8.272], [-0.082, 1.873, -8.301], [1.6, 4.735, -8.213], [3.27, 1.861, -8.033], [0.046, 0.002, -7.592], [1.573, 2.785, -7.561], [-0.032, 5.579, -7.431], [-1.6, 2.86, -7.412], [0.01, 0.001, -5.61], [4.865, 2.816, -5.486], [-0.002, 5.601, -5.497], [1.601, 2.81, -5.583], [1.64, 4.67, -4.907], [3.218, 1.879, -4.905], [-1.637, 4.691, -4.876], [0.011, 1.854, -4.896], [1.619, 4.675, -2.929], [3.239, 1.87, -2.929], [-1.619, 4.675, -2.929], [0.0, 1.87, -2.929], [0.0, 0.0, -2.296], [4.858, 2.805, -2.296], [0.0, 5.61, -2.296], [1.619, 2.805, -2.296], [0.0, 0.0, -0.316], [4.858, 2.805, -0.316], [0.0, 5.61, -0.316], [1.619, 2.805, -0.316], [1.619, 4.675, 0.316], [3.239, 1.87, 0.316], [-1.619, 4.675, 0.316], [0.0, 1.87, 0.316], [1.619, 4.675, 2.296], [3.239, 1.87, 2.296], [-1.619, 4.675, 2.296], [0.0, 1.87, 2.296], [0.0, 0.0, 2.929], [4.858, 2.805, 2.929], [0.0, 5.61, 2.929], [1.619, 2.805, 2.929], [0.007, -0.024, 4.917], [4.847, 2.879, 4.91], [0.001, 5.589, 4.902], [1.601, 2.78, 5.001], [1.623, 4.693, 5.502], [3.299, 1.849, 5.441], [-1.631, 4.69, 5.78], [-0.095, 1.843, 5.465], [1.591, 2.667, 7.544], [-2.907, 5.467, 7.964], [-0.285, 5.414, 7.737], [3.271, 1.755, 7.47], [1.649, 4.601, 7.621], [-0.087, 1.756, 7.502], [4.803, 2.524, 8.45], [-1.809, 4.424, 9.887], [-0.357, 5.147, 9.726], [1.752, 4.532, 10.173], [-2.151, 4.411, 11.537], [1.319, 2.806, 11.728], [4.625, 0.533, 11.851], [0.251, 0.851, 12.667], [3.448, 2.452, 12.641], [0.133, 4.465, 12.88], [-1.052, 2.821, 15.106], [2.19, 0.475, 15.108], [2.752, 4.455, 15.096], [1.297, 2.618, 15.21], [4.536, 0.681, 15.221], [3.405, 2.524, 17.419], [0.258, 4.455, 17.412], [0.165, 0.785, 17.421], [2.71, 4.454, 19.694], [4.517, 0.71, 19.692], [-1.048, 2.878, 19.69], [1.283, 2.587, 19.69], [2.183, 0.416, 19.692], [3.41, 2.515, 21.967], [0.274, 4.466, 21.968], [0.151, 0.784, 21.967]]}, "structure_relaxed_in_r2scan": {"lattice_angstrom": [[6.478, 0.0, 0.0], [-3.239, 5.61, 0.0], [0.324, 0.8, 38.53]], "species": ["Si", "Si", "Si", "Si", "Si", "Yb", "Yb", "Yb", "O", "O", "O", "O", "Zn", "Zn", "Zn", "Yb", "O", "O", "O", "O", "Zn", "Zn", "Zn", "Zn", "O", "O", "O", "O", "Zn", "Zn", "Zn", "Zn", "O", "O", "O", "O", "Zn", "Zn", "Zn", "Zn", "O", "O", "O", "O", "Zn", "Zn", "Zn", "Zn", "O", "O", "O", "O", "Zn", "Zn", "Zn", "Zn", "O", "O", "O", "O", "Zn", "Zn", "Zn", "Zn", "Zn", "Zn", "Zn", "O", "O", "O", "Zn", "Si", "O", "Yb", "O", "O", "O", "Yb", "Yb", "Yb", "Si", "Si", "Si", "Si", "Si", "Yb", "Yb", "Yb", "Si", "Si", "Si", "Si", "Si", "Yb", "Yb", "Yb"], "cartesian_positions_angstrom": [[0.987, 1.804, -15.21], [5.128, 2.102, -15.033], [-1.388, 5.221, -15.013], [2.398, 3.676, -15.0], [0.951, 5.548, -14.997], [3.062, 1.738, -12.786], [-0.164, 3.676, -12.742], [3.123, 5.716, -12.914], [0.947, 1.868, -12.235], [4.638, 2.874, -11.356], [-0.072, 5.502, -11.269], [3.143, 5.514, -10.611], [0.969, 1.833, -10.259], [-1.55, 4.572, -10.262], [2.143, 3.898, -10.048], [4.485, 1.142, -9.895], [-1.582, 4.622, -8.268], [-0.061, 1.812, -8.333], [1.622, 4.701, -8.202], [3.322, 1.789, -8.056], [0.043, -0.029, -7.568], [1.625, 2.742, -7.613], [-0.02, 5.52, -7.435], [-1.57, 2.815, -7.448], [0.016, -0.017, -5.59], [4.879, 2.794, -5.51], [0.005, 5.575, -5.494], [1.619, 2.782, -5.618], [1.646, 4.639, -4.914], [3.233, 1.859, -4.917], [-1.629, 4.664, -4.881], [0.027, 1.845, -4.903], [1.619, 4.675, -2.929], [3.239, 1.87, -2.929], [-1.619, 4.675, -2.929], [0.0, 1.87, -2.929], [0.0, 0.0, -2.296], [4.858, 2.805, -2.296], [0.0, 5.61, -2.296], [1.619, 2.805, -2.296], [0.0, 0.0, -0.316], [4.858, 2.805, -0.316], [0.0, 5.61, -0.316], [1.619, 2.805, -0.316], [1.619, 4.675, 0.316], [3.239, 1.87, 0.316], [-1.619, 4.675, 0.316], [0.0, 1.87, 0.316], [1.619, 4.675, 2.296], [3.239, 1.87, 2.296], [-1.619, 4.675, 2.296], [0.0, 1.87, 2.296], [0.0, 0.0, 2.929], [4.858, 2.805, 2.929], [0.0, 5.61, 2.929], [1.619, 2.805, 2.929], [0.005, -0.032, 4.918], [4.84, 2.875, 4.91], [0.02, 5.583, 4.903], [1.606, 2.773, 4.99], [1.629, 4.674, 5.547], [3.295, 1.841, 5.491], [-1.626, 4.698, 5.769], [-0.092, 1.843, 5.495], [1.581, 2.637, 7.662], [-2.974, 5.479, 8.073], [-0.318, 5.354, 7.784], [3.251, 1.712, 7.514], [1.628, 4.571, 7.666], [-0.112, 1.757, 7.511], [4.781, 2.473, 8.525], [-1.827, 4.404, 9.98], [-0.35, 5.093, 9.802], [1.71, 4.576, 10.281], [-2.184, 4.414, 11.616], [1.364, 2.868, 11.761], [4.662, 0.534, 11.883], [0.24, 0.909, 12.664], [3.445, 2.456, 12.664], [0.296, 4.485, 12.966], [-1.033, 2.861, 14.995], [2.197, 0.474, 14.99], [2.732, 4.486, 15.008], [1.314, 2.624, 15.144], [4.531, 0.733, 15.168], [3.387, 2.5, 17.184], [0.347, 4.471, 17.171], [0.137, 0.868, 17.18], [2.753, 4.481, 19.286], [4.513, 0.743, 19.283], [-1.047, 2.935, 19.285], [1.309, 2.598, 19.285], [2.137, 0.345, 19.289], [3.398, 2.48, 21.383], [0.37, 4.488, 21.389], [0.107, 0.864, 21.389]]}}], "notes_on_the_results": {"notes": ["in cell 1 the two interfaces together hold much more O than the semiconductor's formula gives, as the search could add and remove atoms; a real contact with less O to draw on could have another barrier", "at electron barriers under 0.37 eV the Fermi level is inside r²SCAN's own conduction band, whose electrons may hold the barrier up", "in its cell the two crystals have mixed, so the interface isn't abrupt: the barrier there is that of the mixed layer found, and not of the contact's own crystal and face, and the interface energy includes the heat of that reaction, as far as this thin cell and short search let it go", "the search could add or remove atoms at the chemical potentials given, as if from a reservoir, and the interface energy includes what that gained; had the two crystals been their only source, with pure elements left over, the same cells would give −0.45 J/m², or less if those elements reacted in turn", "the learned potential has this contact's own cell up to 6% from r²SCAN's, so its choice of cells, and the strain energy that the interface energy rests on, are less sure"]}, "run_times": ["structure search with the learned potential PET-MAD (96 atoms): 472 s on 16 vCPUs (AMD EPYC).", "r²SCAN relaxation in our DFT code (96 atoms): 798 s on 16 vCPUs (Intel Xeon).", "r²SCAN single point in our DFT code (96 atoms): 4,829 s on 16 vCPUs (Intel Xeon)."]}